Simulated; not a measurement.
{"title": "A matched pair for the selective deposition of Ru: RuO₄, with no inhibitor, on Ru(0001) and on HfO₂", "precursor": "RuO₄ [ruthenium tetroxide]", "co-reactant": "H₂ [hydrogen]", "series": ["Selective deposition: each precursor, with no inhibitor, on two surfaces. The first is bare Ru(0001), and the second is amorphous HfO₂ with 6.7 OH per nm²", "Selective deposition: RuO₄ [ruthenium tetroxide], with no inhibitor, on two surfaces. The first is bare Ru(0001), and the second is each member in turn"], "method": "Plane-wave PAW DFT, on periodic slabs. Learned potentials quenched any glass and proposed the poses and paths, and r²SCAN+rVV10 refined the lowest, so it gives the structures, bond lengths and charges. The other functionals' energies are single points on those structures, with hybrids only where the slab has a gap. A lower pose or path may exist, and only a few sorts of first reaction were searched.", "known_errors": "Such calculations failed our test of whether they predict a measured selectivity. A kinetic rule, which we fixed beforehand, turned their energies into a call of growth on one surface, on the other, or with no selectivity. It was right for 22 of 50 published cases (44%), where always saying “no selectivity” is right for 25. Of the 25 selective cases it got 6 and had 3 backwards, and it called 9 of the other 25 selective. Where all the functionals agreed it was right for 19 of 38. On 24 further cases it got 11, as does that same guess. This tests the slabs, the energies and that rule together, and says nothing of any one energy's accuracy. The simpler comparisons of rates that are given here weren't tested themselves, and neither they nor the methods' agreement should be read as a forecast of whether or where a film grows. Each surface is one small, ideal patch, which is taken to stay as it is. A rate is that of the most reactive site that was found, however scarce, so a face with few such sites can seem as reactive as one with many. Steps, grain boundaries, dirt, later reactions, the precursor's decomposition in the gas and the growth of nuclei are left out, so a ratio of first steps' rates isn't a film's selectivity. This method's transition states missed our check against measurements: r²SCAN+rVV10 put 18 of 19, mostly of small molecules on silicon and metals, lower against the gas than experiments do, and was off by 0.38 eV on average (76% of their mean size, or 3.7 decades in a rate at 250 °C), and rev-vdW-DF2 by 0.30 eV (59%). A second check judged r²SCAN+rVV10's mean errors by pass marks that we fixed beforehand. Its measurements are mostly of small molecules, and its desorptions mostly of weakly bound ones, near 200 K. The 55 free-energy barriers to desorption from metals were 22% off, mostly too high, which passes, but is no better than guessing one value for all (rev-vdW-DF2 was 30% off, mostly too low, and misses). Without Au and Ag r²SCAN+rVV10's error is 32%, which would miss. The 31 on bare oxides and graphite were 18% off, which passes (rev-vdW-DF2 was 29% off, and misses). The 20 prefactors of desorption were 1.5 decades off, mostly too high, which only just passes, but is no better than guessing one value for all. The 16 free-energy barriers to a first reaction on metals were 26% off, mostly too low, which misses (rev-vdW-DF2 was 26% off, mostly too low, and misses). The 14 free-energy barriers to a layer's decomposition on metals were 51% off, mostly too high, which misses, and is no better than guessing one value for all (rev-vdW-DF2 was 50% off, and misses). The worst was four times too high, in a perfect layer that left its fragments no free site, and 3 more layers gave no value. The 10 chances that a precursor reacts at a collision were 4.2 decades off, too high in 8, which misses, and is no better than guessing one value for all (rev-vdW-DF2 was 4.0 decades off, too high in 8, and misses). About half of those references are our estimates from the dose that saturates a face, whereas the calculation is for its best site. The 12 chances that H₂ or CH₄ reacts at a collision with a metal were 1.6 decades off, too high in 12, which passes (rev-vdW-DF2 was 1.0 decades off, too high in 10, and passes). The 43 full layers' densities were 27% off, which misses. On metals the outcome was right for 42 of 43 molecules that react on heating, and 18 of 27 that leave whole, which misses. Another 5 of its slowest cases hadn't ended. No rate was checked for a precursor of Mo, Ru or Hf, on a native oxide, or for any precursor on a layer.", "definitions": "Energies are electronic ones, in eV, with no zero-point term. A binding energy, a top and a reaction energy count from the surface and the molecule apart, and are negative where they lie lower. A reaction's top is its highest saddle, or what stands in for one, and its products may lie higher still. Its barrier is that top above the whole molecule's bound state, as it's given. No barrier was searched between that state and the gas or a path's start, so the desorption barrier is taken as the binding's size. A reaction's values are those of the site where its path was followed, and its product may lie lower at another. A table of the fastest reaction's rates takes each method's own fastest at each temperature. A star marks what is bound to the surface, and ·H a molecule or ligand that has taken up a hydrogen.", "rates": {"about": "Rates are by transition-state theory, from each named method's energies on r²SCAN+rVV10's structures, with a value for each temperature. The spread is the range of the methods' logarithms. rev-vdW-DF2 and optB88-vdW are close kin, so their agreement shows little. Gases are ideal, with their translation, rigid rotation, symmetry number and spin. Calculated vibrations are r²SCAN+rVV10's harmonic ones, of the whole molecule and of the surface's light atoms that it engages. A small imaginary one counts as real, and any under 50 cm⁻¹ is raised to that. Estimated vibrations come from a rule of ours, which turns a gas's rigid motions into soft vibrations and is fitted to calculated ones, so their prefactors are only typical ones. On 919 calculated states, most of them outside that fit, it misses the free energy's thermal part by 12% on average (about 13-fold in a rate at 280 °C), and by far more with bulky ligands, so it's shifted to match a like calculated state where there is one. Where H₂ meets a precursor's fragment, the estimate for a top or an added product is instead the median of the like calculated ones, which misses those by 7% on average. Every site is taken to cover 0.2 nm², to match the calculated one, to ignore its neighbours and to trap each molecule that strikes it while it's empty. Desorption follows from that by detailed balance. “At once” marks a constant over kT/h, about 10¹³ s⁻¹, where this theory fails and no spread is given. A reaction's rate is how fast an unreacted site is converted for good, if that were its only reaction. A product can fall back until its by-product leaves, or until a further step uses it up, which is assumed to take a second. Only the time that a site spends unreacted is counted, so a rate can exceed that step's. An H atom that splits off an arriving molecule on a metal is assumed not to return. The rate includes the wait for a molecule, so it can't exceed the collisions, and methods that all reach that limit may still differ on the barrier. Tunnelling, other conformers and a weakly bound molecule's free gliding are left out, so the spread isn't the whole error. These are single steps on an ideal face, and not rates of growth.", "celsius": [150, 250, 350], "pressures_Pa": {"precursor": 10, "co-reactant": 100}}, "surfaces": {"Ru(0001)": {"is": "bare Ru(0001)", "work_function_eV": {"r²SCAN+rVV10": 5.15}}, "HfO₂": {"is": "amorphous HfO₂ with 6.7 OH per nm²", "note": "This is one patch of 1.2 nm² of one glass, whose sites differ from each other and from other patches'.", "slab's_band_edges_from_the_vacuum_eV": {"r²SCAN+rVV10": {"highest_filled": -5.69, "lowest_empty": -1.4}, "HSE06-D3(BJ)": {"highest_filled": -6.39, "lowest_empty": -1.07}}}}, "precursor_on_the_clean_surfaces": {"Ru(0001)": {"cell": "1.01 nm², 64 atoms before the gas, 3×3 k-points and 540 eV", "doubts": ["Some of these results are doubtful; see the notes after them."], "whole_molecule": {"held_by": "9 bonds between its O and the face's Ru and 1 bond between its Ru and the face's Ru", "shortest_distances_Å": {"its O to the face's Ru": 2.13, "its Ru to the face's Ru": 2.78}, "its_most_stretched_bond": "Ru–O, by 17%", "bader_charge_of_the_bound_molecule_e": -1.9, "binding_energy_eV": {"r²SCAN+rVV10": -4.76, "rev-vdW-DF2": -4.09, "optB88-vdW": -4.15, "spread": "0.67 eV (14%)"}, "vibrations": "calculated", "desorption": {"log10_prefactor_per_second_at_250_C": 16.8, "log10_rate_constant_per_second": {"r²SCAN+rVV10": [-39.2, -28.5, -21.2], "rev-vdW-DF2": [-31.1, -21.9, -15.7], "optB88-vdW": [-31.9, -22.5, -16.2], "spread": [8.1, 6.6, 5.5]}}}, "fastest_reaction_by_r²SCAN+rVV10_at_250_C": {"equation": "RuO₄ → RuO₃* + O*", "doubts": ["Some of these results are doubtful; see the notes after them."], "sort": "scission of its Ru–O bond", "lengths_at_its_top_Å": {"Ru–O, parting": 2.31}, "bader_charge_of_the_gas's_atoms_at_its_end_e": -2.4, "barrier_eV": "Its top lies below the bound state that is given.", "top_eV": {"r²SCAN+rVV10": -5.26, "rev-vdW-DF2": -4.54, "optB88-vdW": -4.56, "spread": "0.72 eV (14%)"}, "reaction_energy_eV": {"r²SCAN+rVV10": -5.64, "rev-vdW-DF2": -4.83, "optB88-vdW": -4.86, "spread": "0.81 eV (14%)"}, "vibrations": "calculated", "notes_on_the_results": {"doubts": ["One of its bonds parts where no saddle was located, so its saddle is that of another stage.", "Its reaction energy is that of a lower form of the product, to which no way was calculated."]}}, "log10_rate_of_the_fastest_reaction_per_site_per_second": {"r²SCAN+rVV10": [4.3, 4.3, 4.2], "rev-vdW-DF2": [4.3, 4.3, 4.2], "optB88-vdW": [4.3, 4.3, 4.2], "spread": [0.0, 0.0, 0.0]}, "notes_on_the_results": {"doubts": ["The search for poses also met a reacted state (RuO₄ → RuO₂* + O* + O*) at about -6.7 eV in r²SCAN+rVV10, below the bound molecule and every product on the surface that is given. No path to it is given, so the molecule may be held more firmly than these values and rates suggest.", "One of its paths starts from a minimum at about -5.3 eV in r²SCAN+rVV10, which lies below the bound molecule but wasn't counted as whole. A molecule that settles there is held more firmly, and may face higher barriers, than is given."]}}, "HfO₂": {"cell": "1.19 nm², 105 atoms before the gas, 1×1 k-points and 540 eV", "doubts": ["Some of these results are doubtful; see the notes after them."], "whole_molecule": {"held_by": "2 bonds between its O and the face's Hf", "shortest_distances_Å": {"its O to the face's Hf": 2.46}, "bader_charge_of_the_bound_molecule_e": -0.26, "binding_energy_eV": {"r²SCAN+rVV10": -0.91, "rev-vdW-DF2": -0.65, "optB88-vdW": -0.85, "HSE06-D3(BJ)": -0.76, "spread": "0.26 eV (29%)"}, "vibrations": "calculated", "desorption": {"log10_prefactor_per_second_at_250_C": 15.8, "log10_rate_constant_per_second": {"r²SCAN+rVV10": [6.2, 8.1, 9.3], "rev-vdW-DF2": [9.3, 10.6, 11.4], "optB88-vdW": [6.9, 8.7, 9.8], "HSE06-D3(BJ)": [8.1, 9.6, 10.6], "spread": [3.1, 2.5, 2.1]}}}, "fastest_reaction_by_r²SCAN+rVV10_at_250_C": {"equation": "O–H* + RuO₄ → O–RuO₃(OH)*", "doubts": ["Some of these results are doubtful; see the notes after them."], "sort": "addition of the face's O–H to its oxo ligand", "lengths_at_its_top_Å": {"O–H, parting": 1.24, "H–O, forming": 1.18, "Ru–O, forming": 2.03}, "bader_charge_of_the_gas's_atoms_at_its_end_e": -0.53, "barrier_eV": {"r²SCAN+rVV10": 1.33, "rev-vdW-DF2": 1.34, "optB88-vdW": 1.41, "HSE06-D3(BJ)": 1.54, "spread": "0.21 eV (16%)"}, "top_eV": {"r²SCAN+rVV10": 0.42, "rev-vdW-DF2": 0.69, "optB88-vdW": 0.56, "HSE06-D3(BJ)": 0.78, "spread": "0.36 eV (86%)"}, "reaction_energy_eV": {"r²SCAN+rVV10": -0.08, "rev-vdW-DF2": 0.23, "optB88-vdW": 0.06, "HSE06-D3(BJ)": 0.31, "spread": "0.39 eV"}, "vibrations": "calculated", "log10_prefactor_per_second_at_250_C": 11.4, "notes_on_the_results": {"doubts": ["By r²SCAN+rVV10 at 250 °C its product mostly falls back, so its rate rests on the assumed further step, and would be higher if that is quicker."]}}, "log10_rate_of_the_fastest_reaction_per_site_per_second": {"r²SCAN+rVV10": [-13.8, -13.8, -13.8], "rev-vdW-DF2": [-17.4, -16.7, -16.3], "optB88-vdW": [-15.4, -15.1, -14.9], "HSE06-D3(BJ)": [-18.4, -17.5, -16.9], "spread": [4.6, 3.7, 3.1]}, "notes_on_the_results": {"doubts": ["The single point of the bound molecule has a force of 0.14 eV/Å, where the run that made its structure had 0.03."]}}}, "co_reactant_on_the_clean_surface": {"Ru(0001)": {"cell": "1.01 nm², 64 atoms before the gas, 3×3 k-points and 510 eV", "doubts": ["Some of these results are doubtful; see the notes after them."], "whole_molecule": {"held_by": "2 bonds between its H and the face's Ru", "shortest_distances_Å": {"its H to the face's Ru": 1.7}, "its_most_stretched_bond": "H–H, by 28%", "bader_charge_of_the_bound_molecule_e": -0.07, "binding_energy_eV": {"r²SCAN+rVV10": -0.68, "rev-vdW-DF2": -0.51, "optB88-vdW": -0.43, "spread": "0.25 eV (37%)"}, "vibrations": "calculated", "desorption": {"log10_prefactor_per_second_at_250_C": 14.7, "log10_rate_constant_per_second": {"r²SCAN+rVV10": [7.1, 8.5, 9.5], "rev-vdW-DF2": [9.1, 10.2, 10.9], "optB88-vdW": [10.1, 11.0, 11.6], "spread": [3.0, 2.5, 2.1]}}}, "fastest_reaction_by_r²SCAN+rVV10_at_250_C": {"equation": "H₂ → H* + H*", "doubts": ["Some of these results are doubtful; see the notes after them."], "sort": "scission of its H–H bond", "lengths_at_its_top_Å": {"H–H, parting": 1.17}, "bader_charge_of_the_gas's_atoms_at_its_end_e": -0.56, "barrier_eV": {"r²SCAN+rVV10": 0.02, "rev-vdW-DF2": 0.03, "optB88-vdW": 0.04, "spread": "0.02 eV"}, "top_eV": {"r²SCAN+rVV10": -0.66, "rev-vdW-DF2": -0.48, "optB88-vdW": -0.38, "spread": "0.28 eV (42%)"}, "reaction_energy_eV": {"r²SCAN+rVV10": -1.38, "rev-vdW-DF2": -1.17, "optB88-vdW": -1.04, "spread": "0.34 eV (25%)"}, "vibrations": "calculated", "notes_on_the_results": {"doubts": ["By r²SCAN+rVV10 at 250 °C its H could return within a second, so its rate holds only if that H is carried off."]}}, "log10_rate_of_the_fastest_reaction_per_site_per_second": {"r²SCAN+rVV10": [6.3, 6.2, 6.2], "rev-vdW-DF2": [6.3, 6.2, 6.2], "optB88-vdW": [6.3, 6.2, 6.2], "spread": [0.0, 0.0, 0.0]}, "notes_on_the_results": {"doubts": ["The bound molecule has a bond far longer than in the gas (H–H, by 28%), so it's only loosely called whole."]}}}, "co_reactant_on_what_the_precursor_leaves_at_250_C": {"HfO₂": {"the_fragment": "It's the product of O–H* + RuO₄ → O–RuO₃(OH)*. The fragment is taken as given. By r²SCAN+rVV10 at 250 °C and 10 Pa it forms at 10^-4.3 s⁻¹ for each site, and falls back at 10^9.5 s⁻¹. ·H₂ marks a ligand that has taken up two hydrogens. An atom that is called the face's may be the fragment's.", "cell": "1.19 nm², 110 atoms before the gas, 1×1 k-points and 540 eV", "whole_molecule": {"held_by": "no bond or hydrogen bond, going by distances", "shortest_distances_Å": {"its H to the face's Hf": 3.52}, "bader_charge_of_the_bound_molecule_e": -0.01, "binding_energy_eV": {"r²SCAN+rVV10": -0.12, "rev-vdW-DF2": -0.11, "optB88-vdW": -0.15, "HSE06-D3(BJ)": -0.15, "spread": "0.04 eV (33%)"}, "vibrations": "calculated", "desorption": {"log10_prefactor_per_second_at_250_C": 12.7, "log10_rate_constant_per_second": {"r²SCAN+rVV10": [12.2, 12.3, 12.4], "rev-vdW-DF2": [12.4, 12.4, 12.5], "optB88-vdW": [11.9, 12.1, 12.2], "HSE06-D3(BJ)": [11.9, 12.1, 12.2], "spread": [0.5, 0.3, 0.3]}}}, "fastest_reaction_by_r²SCAN+rVV10_at_250_C": {"equation": "RuO₃(OH)* + H₂ → (RuO₃(OH)·H₂)*, with its H–H bond parted", "sort": "addition of its H–H to the fragment's oxygen", "lengths_at_its_top_Å": {"H–H, parting": 0.79, "H–O, forming": 1.73}, "bader_charge_of_the_gas's_atoms_at_its_end_e": 1.18, "barrier_eV": {"r²SCAN+rVV10": 0.25, "rev-vdW-DF2": 0.19, "optB88-vdW": 0.25, "HSE06-D3(BJ)": 0.11, "spread": "0.14 eV (56%)"}, "top_eV": {"r²SCAN+rVV10": 0.12, "rev-vdW-DF2": 0.08, "optB88-vdW": 0.1, "HSE06-D3(BJ)": -0.04, "spread": "0.16 eV (133%)"}, "reaction_energy_eV": {"r²SCAN+rVV10": -3.49, "rev-vdW-DF2": -3.05, "optB88-vdW": -3.01, "HSE06-D3(BJ)": -4.52, "spread": "1.51 eV (43%)"}, "vibrations": "calculated", "log10_prefactor_per_second_at_250_C": 10.8}, "log10_rate_of_the_fastest_reaction_per_site_per_second": {"r²SCAN+rVV10": [2.0, 2.4, 2.7], "rev-vdW-DF2": [2.6, 2.9, 3.1], "optB88-vdW": [2.3, 2.6, 2.9], "HSE06-D3(BJ)": [4.0, 4.0, 4.0], "spread": [2.0, 1.6, 1.3]}, "other_reactions": [{"equation": "RuO₃(OH)* + H₂ → RuHO₂(OH)₂*", "r²SCAN+rVV10": {"top_eV": 1.78, "reaction_energy_eV": -0.25}}]}}, "comparison": {"about": "These are calculated steps on ideal slabs, and no forecast of whether or where a film grows, even where the methods agree. A rule that we built on such steps called 22 of 50 published cases of selective deposition rightly (44%), where always saying “no selectivity” gets 25. What follows comes from the same states as the rates above. The precursor's uptake is how often an empty site gains it for at least a second. Where the bound molecule stays that long, every collision is assumed to count, less any that a calculated saddle before that state turns back. Otherwise it's the collisions times the chance of its likeliest reaction that leaves its central atom there. It has a range where a product can fall back or carry that atom off, or where the whole molecule, if it ignored its neighbours, would fill most sites but leaves within a second, as the further step that uses that state up takes a second or no time. Where r²SCAN+rVV10 has a by-product leave within that second, its calculated exit is the further step, and gives no range.", "log10_of_the_precursor's_uptake_on_Ru(0001)_over_that_on_HfO₂": {"r²SCAN+rVV10": ["9.5 to 18.1", "8.5 to 18.0", "7.8 to 18.0"], "rev-vdW-DF2": ["12.6 to 21.7", "11.1 to 21.0", "10.0 to 20.5"], "optB88-vdW": ["11.0 to 19.7", "9.8 to 19.4", "8.9 to 19.1"], "spread": [3.6, 3.0, 2.5]}, "at_250_C": "By r²SCAN+rVV10, on Ru(0001) the precursor binds by 4.8 eV and stays, and is assumed to be taken up at every collision, which is an upper limit, as any barrier on its way in is left out. On HfO₂ the precursor is taken up by reacting (O–H* + RuO₄ → O–RuO₃(OH)*), at under 10^-10 s⁻¹, or at about 10^-4 s⁻¹ if that product, which can fall back, is used up at once. Its calculated uptake is at least tenfold faster on Ru(0001) by all 3 methods."}}